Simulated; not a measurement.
{"property": "migration barrier, by several methods", "host": "BN", "host_structure": "zinc-blende", "defect": "interstitial In", "charge": 3, "unpaired_electrons": 0, "definition": "The highest point of the lowest path that was found on which the guest can travel without end in at least one direction, counted from the defect's lowest form (a form is a relaxed local minimum), at a fixed charge and spin. As for diffusion in equilibrium, the path needn't pass through that form, though a guest that starts there has to get out of it first. The guest may take a host atom's site while that atom stays beside it (within 3.3 Å for the lowest form, unless the path has a lower one, and about 4.7 Å on the way, or 0.3 Å more in the larger cell). It leaves out the energy to form the defect, and any trapping at others. That path is r²SCAN's, for travel in all three dimensions. A rough first look in r²SCAN tried the charges +3 and +1. This one was taken as the lowest of those over part of the gap. It needn't be the stable one at a given Fermi level.", "in_every_method": "The structures are r²SCAN's, in fixed supercells on the host's r²SCAN lattice, and the other methods' values are at those. A method shares the doubts of those that it builds on. There is no zero-point, thermal or spin–orbit term, and the two functionals have no added dispersion term. The values are for supercells with no spin polarisation, and a state with opposite moments on two parts of the defect can be lower. A charged cell has a uniform background, and no correction, which would nearly cancel in a barrier.", "check_against_measurements": "Only the two functionals were set against measurements of anything like this defect. The search can miss a lower form or path, which no later method would mend, and a measured barrier can include trapping or be along a harder direction.", "methods": [{"method": "r²SCAN", "program": "dft", "how": "Plane-wave PAW DFT, on the host's r²SCAN lattice, with the supercell fixed and all atoms free. Forms were relaxed from many starts and joined by climbing-image elastic bands, in r²SCAN at 420 eV, in 128 sites with one mean-value k-point. The search then went on from its low forms and hops in 432 sites with the Γ point. In all it took 122 relaxations and 99 bands in r²SCAN. r²SCAN's barrier is from single points on the deciding structures, at 520 eV with one mean-value k-point. Those runs were made earlier, and aren't among the times below.", "known_error": "It missed 10 loosely measured barriers of interstitials, most in nitrides, by 0.43 eV on average (at worst 1.15 too low).", "doubts": ["Some of these results are doubtful; see the notes after them."], "barrier_eV": 4.78, "notes_on_the_results": {"doubts": ["In r²SCAN a form with the displaced host atom further from the guest, or the host further rearranged, lies up to 0.3 eV below the lowest compact form. It isn't the zero here, so the barrier may be too low by that much, or the defect may break up before it travels."]}}, {"method": "HSE06", "program": "dft", "how": "r²SCAN's value, plus the change from r²SCAN to HSE06 in self-consistent single points, in 128 sites at 520 eV with one mean-value k-point.", "known_error": "With its own structures it did about as well as r²SCAN on those.", "barrier_eV": 4.92}, {"method": "RPA+ on r²SCAN's orbitals", "program": "dft", "how": "r²SCAN's value, plus the change from r²SCAN to exact exchange with random-phase correlation and a local short-range correction, evaluated once on r²SCAN's orbitals. That is for the whole cell of 128 sites at 500 eV, without the cores' correlation, at the one k-point (½, ½, 0).", "known_error": "It wasn't checked on this sort of defect, and was no nearer than r²SCAN to other guests' measured barriers. Another k-point moved its change by up to 0.24 eV in a test with a small gap, and by 0.03 or less in four others.", "barrier_eV": 4.88, "each_run_with_its_scf": ["14.2 minutes on 32 vCPUs, with 22 GiB", "14.5 minutes on 32 vCPUs, with 22 GiB"]}, {"method": "RPA+ on HSE06's orbitals", "program": "dft", "how": "HSE06's value, plus the change from HSE06 to exact exchange with random-phase correlation and a local short-range correction, evaluated once on HSE06's orbitals. That is for the whole cell of 128 sites at 500 eV, without the cores' correlation, at the one k-point (½, ½, 0).", "known_error": "It wasn't checked on this sort of defect, and was no nearer than r²SCAN to other guests' measured barriers. Other k-points moved its change by up to 0.05 eV in five hops in Si and Ge.", "barrier_eV": 4.9, "each_run_with_its_scf": ["17.8 minutes on 32 vCPUs, with 28 GiB", "17.7 minutes on 32 vCPUs, with 28 GiB"]}, {"method": "CCSD(T) embedded in RPA+", "program": "dft", "how": "The value in RPA+ on HSE06's orbitals, plus the change when coupled cluster with singles, doubles and perturbative triples replaces it for 82 electrons on and around 1 In, 8 B and 9 N, in the same cell and at the same k-point. It keeps about 8 to 11 virtual natural orbitals for each occupied one, with an MP2 correction for more. The rest of the crystal stays in RPA+.", "known_error": "It wasn't checked on this sort of defect, and was no nearer than r²SCAN to other guests' measured barriers. A larger region or more virtual orbitals moved it by up to 0.03 eV in five simple closed-shell hops.", "barrier_eV": 4.97, "each_run_with_its_scf_and_rpa": ["45.9 minutes on 60 vCPUs, with 48 GiB", "84.0 minutes on 60 vCPUs, with 48 GiB"]}], "warnings_in_those_runs": {"correlation_precision": "With these settings, the correlated method runs partly below double precision."}, "structures": {"about": "r²SCAN's places in the smaller cell, in Å, of the atoms near the change, at the minimum and then at the saddle, where like atoms are paired by nearness. The saddle needn't lie beside the minimum, so the arrows needn't show a single hop, and an atom's periodic image may be nearer to the guest than the place that is shown. A star marks CCSD(T)'s region.", "unit_cell_ang": [[3.61, 0.0, 0.0], [0.0, 3.61, 0.0], [0.0, 0.0, 3.61]], "supercell_ang": [[0.0, 7.219, 7.219], [7.219, 0.0, 7.219], [7.219, 7.219, 0.0]], "atoms": ["In* 0.00 0.00 0.00 → -0.56 0.50 -0.90", "B* -1.80 -1.80 1.80 → -0.22 -0.99 0.48", "N* 1.10 -1.10 1.11 → 1.02 -0.99 0.97", "N* -1.10 -1.10 -1.10 → -0.86 -1.36 -0.71", "N* -0.94 -2.70 0.95 → -0.94 -2.80 0.99", "N* -2.70 -0.94 0.95 → -2.74 -0.94 0.93", "N* -0.94 -0.94 2.71 → -0.93 -0.93 2.75", "N* -2.69 -2.69 2.70 → -2.74 -2.72 2.74", "B* 0.18 -1.87 1.89 → -0.05 -1.93 1.98", "N* 1.09 1.09 -1.09 → 1.20 1.16 -1.04", "N* -1.10 1.10 1.11 → -1.02 0.93 1.05", "B* -1.82 -3.77 1.83 → -1.85 -3.66 1.88", "B* -3.77 -1.82 1.83 → -3.65 -1.83 1.85", "B* -1.82 -1.82 3.78 → -1.84 -1.83 3.65", "B* -1.88 -1.88 -0.17 → -1.94 -1.97 0.08", "B* -1.87 0.18 1.89 → -1.88 -0.02 1.87", "N* -0.91 0.89 -2.69 → -1.07 0.82 -2.84", "B* 0.02 1.85 -1.84 → 0.34 2.19 -1.70", "B -1.87 -0.04 -1.86 → -2.22 0.18 -2.16", "B -1.87 1.87 0.04 → -1.90 1.88 0.10", "N -2.72 0.88 -0.88 → -2.78 0.89 -0.92", "N -0.91 2.70 -0.88 → -0.87 2.77 -0.88", "B 1.87 -1.87 0.04 → 1.87 -1.88 -0.02", "B -0.04 -1.87 -1.86 → 0.04 -1.96 -1.80", "N 0.88 -2.72 -0.88 → 0.94 -2.79 -0.89", "B 1.85 0.02 -1.84 → 1.88 0.04 -1.83", "B 1.85 1.85 -0.02 → 1.89 1.87 0.05", "B 1.86 -0.03 1.88 → 1.81 0.01 1.83", "B -0.03 1.86 1.88 → -0.01 1.80 1.84", "N 0.89 -0.91 -2.69 → 0.86 -0.89 -2.65", "B 0.04 -3.68 -0.03 → 0.01 -3.68 0.03", "B -0.02 -0.02 -3.60 → -0.05 -0.04 -3.63", "N 2.70 -0.91 -0.88 → 2.70 -0.90 -0.89", "N 2.70 0.89 0.92 → 2.70 0.90 0.92", "N 0.89 2.70 0.92 → 0.90 2.71 0.93", "N 0.89 0.89 2.73 → 0.88 0.88 2.71", "N -2.72 -4.54 0.92 → -2.72 -4.53 0.93", "N -4.54 -2.72 0.92 → -4.53 -2.72 0.93", "N -0.91 -4.54 2.73 → -0.92 -4.53 2.74", "N -4.54 -0.91 2.73 → -4.54 -0.92 2.74", "N -0.91 -2.72 4.55 → -0.91 -2.71 4.53", "N -2.72 -0.91 4.55 → -2.72 -0.92 4.53", "N -2.76 -2.76 -0.91 → -2.75 -2.76 -0.89", "N 0.91 -2.76 2.77 → 0.90 -2.74 2.74", "N -2.76 0.91 2.77 → -2.74 0.88 2.74", "B -3.63 -3.63 0.01 → -3.62 -3.62 0.03", "B 0.00 -3.63 3.63 → -0.02 -3.60 3.62", "B -3.63 0.00 3.64 → -3.61 -0.01 3.62", "B -3.68 0.04 -0.03 → -3.66 -0.04 0.02", "B 0.04 0.04 3.68 → -0.01 -0.01 3.64", "N -2.75 -0.92 -2.73 → -2.78 -0.97 -2.73", "B -3.68 -3.68 3.68 → -3.65 -3.61 3.63"]}, "run_times": ["r²SCAN single point, in the DFT code, 2 runs (129 atoms): 6 to 10 s each on 16 vCPUs (AMD EPYC).", "HSE06 single point, in the DFT code, 2 runs (129 atoms): 20 to 30 s each on 16 vCPUs (AMD EPYC).", "RPA+ single point on r²SCAN's orbitals, in the DFT code, 2 runs (129 atoms): 851 to 871 s each on 32 vCPUs (AMD EPYC).", "RPA+ single point on HSE06's orbitals, in the DFT code, 2 runs (129 atoms): 1,066 to 1,069 s each on 32 vCPUs (AMD EPYC).", "CCSD(T) within RPA+ single point on HSE06's orbitals, in the DFT code, 2 runs (129 atoms): 2,754 to 5,041 s each on 60 vCPUs (AMD EPYC, Intel Xeon)."]}